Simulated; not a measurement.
{"formula": "Rb3SeF7", "space_group": "P4/mbm", "property": "orbital make-up of the electronic states", "method": {"name": "r²SCAN, with Löwdin's projections of the states", "program": "our DFT code", "known_error": "In our tests on 61 crystals, our DFT code and VASP agreed within 0.05 eV on a centre and 1 point on a share nine times in ten, but another choice of orbitals often changes a share by 10 to 60% of itself, and typically moves a centre by 0.1 eV, or by 0.3 for an early metal's d and 0.7 for a metal's p."}, "notes": ["Our DFT code projects the states on free atoms' orbitals, made orthogonal by Löwdin's method, and our own script averages over energy, so counts and shares are approximate.", "A shell's centre is the mean energy of the middle 80% of its filled states, over all its element's atoms, and its marks are the means around their 10% and 90% points. Its count includes its share of the bonds, so a formally empty shell has one too.", "What a shell has below the lowest energy that is counted, as in the 2s bands of N, O and F, is left out, so its count can be short.", "Energies are from the valence-band top, and states are counted down to −12 eV, or −17 for Rb 4p. A shell may have gaps between its marks, so its centre is a mean and needn't be a level. Weight in a distant band can pull a mark far out, and the centre too.", "The shares of the highest filled and the lowest empty state are means over any states that are degenerate with them. Those within 0.3 eV can differ, since a flatter band nearby can outweigh that state.", "The rest of the states lies in shells that aren't named, such as most elements' outer s, or in no orbital, as between the atoms. Most metals' empty p shells aren't projected on, so their neighbours' counts and shares take in part of that weight.", "These states are calculated without spin–orbit coupling, which would split Rb 4p and Se 4p.", "The remaining notes are on the crystal's structure and ground state.", "The gap of a halide in r²SCAN is typically 25 to 35% too narrow, by our tests."], "values": {"filled_shells": {"Rb 4p": {"electrons_per_atom": 6.0, "centre_eV": -8.34, "lower_mark_eV": -8.7, "upper_mark_eV": -7.9}, "Se 4p": {"electrons_per_atom": 1.7, "centre_eV": -6.32, "lower_mark_eV": -6.7, "upper_mark_eV": -6.2}, "F 2p": {"electrons_per_atom": 5.6, "centre_eV": -2.95, "lower_mark_eV": -5.4, "upper_mark_eV": -0.4}}, "shares_within_0.3_eV_of_the_valence_band_top_percent": {"F 2p": 84, "the rest": 16}, "shares_within_0.3_eV_of_the_conduction_band_bottom_percent": {"Se 4p": 61, "F 2p": 30, "the rest": 10}, "shares_of_the_highest_filled_state_percent": {"F 2p": 75, "the rest": 25}, "shares_of_the_lowest_empty_state_percent": {"Se 4p": 59, "F 2p": 28, "the rest": 13}}, "structure": {"cell": {"a": 8.152, "c": 6.015}, "sites": [["Rb", "2a", 0, 0, 0], ["Rb", "4h", 0.1884, 0.6884, 0.5], ["Se", "2d", 0, 0.5, 0], ["F", "2b", 0, 0, 0.5], ["F", "4g", 0.1684, 0.6684, 0], ["F", "8k", 0.3843, 0.8843, 0.2345]], "relaxed_in": "r²SCAN", "starting_structure": "a calculated one from the Alexandria database"}, "ground_state": {"method": "r²SCAN", "program": "our DFT code", "energy_above_hull_meV_per_atom": 14, "magnetic_order": "none"}, "notes_on_the_results": {"notes": ["The highest energy at which Rb 4p holds most of the states is −7.91 eV, and the next band begins 1.40 eV above that."]}, "run_times": {"this_property": ["Our DFT code, r²SCAN single point with density of states (22 atoms, 36 k-points, 441-point k-mesh for the density of states): 31 s on 16 vCPUs (Intel Xeon)."]}}